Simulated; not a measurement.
{"formula": "TiRhGa3", "space_group": "Pm-3m", "property": "magnetic moments under pressure", "method": {"name": "r²SCAN, from cells of slightly less and more volume with the shape and atoms relaxed, at 0 K", "program": "dft", "known_error": "In our tests of r²SCAN on three strongly magnetic metals, the net moment's fall with pressure was within 12% of the measured one in two of them, but three times too small in YFe₂, and in 29 crystals whose d ln m/d ln V was 1 or more, another meta-GGA found no magnetic order in half, and typically differed by a factor of two in the rest."}, "notes": ["The remaining notes are on the crystal's structure and ground state.", "r²SCAN can give a metal moments that are too large, or that the real one lacks, and can choose the wrong order."], "caution": "Some of these results are doubtful; see the notes after them.", "values": {"log_moment_slope_with_log_volume": 3.14, "hydrostatic_bulk_modulus_GPa": 140}, "structure": {"cell": {"a": 6.106}, "sites": [["Ti", "3c", 0, 0.5, 0.5], ["Rh", "3d", 0.5, 0, 0], ["Ga", "1b", 0.5, 0.5, 0.5], ["Ga", "8g", 0.2231, 0.2231, 0.2231]], "relaxed_in": "r²SCAN", "starting_structure": "a calculated one from the Alexandria database"}, "ground_state": {"method": "r²SCAN", "program": "dft", "energy_above_hull_meV_per_atom": 68, "magnetic_order": "antiferromagnetic"}, "notes_on_the_results": {"notes": ["With 2% less and more volume (steps of 0.02 in ln V), and the shape and atoms relaxed, in the same magnetic order, the pressure changes by +2.94 and −2.67 GPa, which is a bulk modulus of 140 GPa.", "The integral of the spin density's size, which is 0.23 μB per atom, changes by −6.37% when squeezed and by +6.17% when stretched, so d ln m/d ln V is 3.14.", "Its elastic constants didn't settle whether the structure is mechanically stable, and these results are for it with its symmetry kept."]}, "run_times": {"this_property": ["r²SCAN relaxation in a fixed cell, 5 runs (30 atoms, 192 k-points, spin-polarised): from 1.9 min (2 steps) to 6.1 min (4 steps) on 16 vCPUs, summing to 21 min."]}}